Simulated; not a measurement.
{"formula": "Pb2ZrTiO6", "space_group": "R3m", "property": "point defect", "of": {"defect": "O vacancy", "site": ["O", "9b", 0.1667, 0.8333, 0.2936]}, "method": {"name": "r²SCAN supercell at one k-point, searched from several starting structures in PBEsol, corrected for its size, and set against HSE06's band edges, with the energies of the states that are stable or nearly so from a larger supercell of 130 atoms", "program": "VASP 6.6.1, with our DFT code for the band edges and the permittivity, and pydefect 0.10.1 for the correction", "known_error": "Seven anion vacancies' levels were 0.6 eV from measured ones on average; formation energies were 0.5 eV off for Schottky and Frenkel pairs, nearly all in halides, and a like calculation of neutral oxygen vacancies was 0.8 eV off; those tests had no larger supercell."}, "notes": ["The remaining notes are on the crystal's structure and ground state.", "In a wide-gap oxide of Ti, V, Nb, Ta, Mo or W, the gap in r²SCAN is typically 0 to 15% below the measured edge of absorption, by our tests."], "caution": "Some of these results are doubtful; see the notes after them.", "structure": {"cell": {"a": 5.735, "c": 14.245}, "sites": [["Pb", "3a", 0, 0, 0], ["Pb", "3a", 0, 0, 0.4975], ["Zr", "3a", 0, 0, 0.7296], ["Ti", "3a", 0, 0, 0.2297], ["O", "9b", 0.1667, 0.8333, 0.2936], ["O", "9b", 0.1768, 0.8232, 0.7987]], "relaxed_in": "r²SCAN", "starting_structure": "a calculated one from the Materials Project"}, "values": {"host_band_gap_eV": 3.88, "stable_charges": [2, 0], "further_charges_may_be_stable": true, "transition_levels": [{"charges": "+2/0", "above_valence_band_eV": 2.82, "below_conduction_band_eV": 1.06}], "formation_energy_with_fermi_level_at_valence_band_top_eV": {"+2": -2.89, "+1": 0.07, "0": 2.75}, "formation_energy_with_fermi_level_in_mid_gap_eV": 1.0, "growth_for_these_energies": {"favours_the_defect": "most", "chemical_potentials_from_elements_at_0_K_eV": {"O": -2.5}, "in_equilibrium_with": ["the phases into which the crystal would decompose, in its place", "elemental Pb", "solid ZrO₂ from the Materials Project", "solid PbTiO₃ from the Materials Project"]}, "opposite_growth": {"chemical_potentials_from_elements_at_0_K_eV": {"O": -1.1}, "in_equilibrium_with": ["the phases into which the crystal would decompose, in its place", "O₂ gas at 1000 K and 1 bar"], "adds_to_formation_energy_eV": 1.4}, "capture_of_a_carrier": {"charge_before": 0, "captures": "hole", "zero_phonon_line_eV": 2.68, "relaxation_energy_eV": 0.69, "mean_phonon_energy_meV": 45, "huang_rhys_factor": null, "classical_barrier_to_nonradiative_capture_eV": 1.44, "emission_peak_if_radiative_eV": 2.0, "emission_width_at_300_K_eV": 0.5}}, "ground_state": {"method": "r²SCAN", "program": "our DFT code", "energy_above_hull_meV_per_atom": 31, "magnetic_order": "none"}, "notes_on_the_results": {"notes": ["Charges from +2 to 0 were calculated, in a supercell of 60 atoms whose images lie 10.0 Å apart. There, at one mean-value k-point, away from Γ, VASP relaxed 13 defect structures with PBEsol, and then, with r²SCAN, the best at each charge that the defect held. A relaxation stops, often at its first step in the second functional, once it is predicted to gain under 4 meV more in the first or 8 meV in the second, and that gain is counted. One that runs out of steps may have up to 50 meV left. The size correction (after Kumagai and Oba) uses a static permittivity of 30 to 171 by axis. Each of two sites of O had its own search through the charges. The numbers here are for the site O1, on which the defect costs least in r²SCAN, to within 0.1 eV, in mid-gap.", "Aligned by the mean electrostatic potential, HSE06's valence-band top lies 0.43 eV below r²SCAN's, and its conduction-band bottom 0.46 eV above r²SCAN's, whose gap is 2.99 eV with the supercell's settings. These values leave out spin–orbit coupling, which narrows the ground state's gap by 0.04 eV. Unless it is said below, a deep level stays put while those edges move, so its depth changes by that edge's shift.", "With r²SCAN, VASP also relaxed the states that are stable or nearly so in a larger supercell, of 130 atoms whose images lie 12.8 Å apart, and corrected them likewise. That changed their energies by +0.13 eV at +2, +0.04 eV at +1 and +0.02 eV at 0. The results include those changes, while the structures, the relaxation that follows a capture and any other state's energy are the first cell's. Counting from the valence-band top, the first cell alone gave (+2/0) at 2.87 eV. A still larger cell might move the formation energy by up to as much again, either way.", "The level (+2/0) takes more than one electron at once (negative U), and there the charge +1 lies 0.14 eV higher.", "At a charge of +2, its nearest Ti (at first 1.89 Å away) moves about 0.3 Å outwards, and its nearest Zr (at first 2.21 Å away) moves about 0.15 Å outwards. At a charge of 0, its nearest Ti (at first 1.89 Å away) moves about 0.2 Å outwards, and its nearest Zr (at first 2.21 Å away) moves about 0.1 Å outwards.", "These energies put the crystal 31 meV per atom above its competing phases of other formulas, so it is taken as level with them, which narrows the chemical potentials' range or fixes them.", "At a charge of 0 the defect can capture a hole from the valence-band top, which frees 2.68 eV. The atoms then move, by 5.8 amu^½ Å in mass-weighted distance, and give 0.69 eV to phonons, so the emission peaks at 2.00 eV. Of that relaxation, 0.29 eV is the correction for the cell's size, mostly for the ions' polarisation beyond it. The motion and its forces are only those within the cell. By the forces that set off that motion, the phonons' mean energy is 45 meV, and so the Huang–Rhys factor is 15. That makes the band 0.42 eV wide at half its height in the cold, and 0.50 eV at 300 K. The two states' parabolas cross 1.4 eV up, which is the classical barrier to capture without light. Any error in HSE06's gap passes into these energies. This capture is at the level (+1/0), 2.68 eV above the valence-band top and 1.20 eV below the conduction-band bottom. That isn't among the levels above, since the state at a charge of +1 misses being stable by 0.14 eV where it comes nearest. In that state, with one unpaired electron and 44% of the atoms' spin on one Ti and one Pb, its nearest Ti (at first 1.89 Å away) moves about 0.25 Å outwards, and its nearest Zr (at first 2.21 Å away) moves about 0.15 Å outwards. Stiff modes rule the phonons' mean energy, and far softer ones the atoms' motion, so that Huang–Rhys factor can't be trusted. In our tests in GaN, this method's emission peaks were 0.15 to 0.9 eV too low.", "No run was made at a negative charge, since the search stops where PBEsol shows no level of the defect's own for more electrons, so such a state isn't ruled out.", "The levels on the other site are only for information, and are from r²SCAN's energies in the first supercell, counted from HSE06's valence-band top. On O2 it costs 0.01 eV more in mid-gap, and has (+2/0) at 2.87 eV.", "O₂ is taken as no richer than at 1000 K and 1 bar, and all else is at 0 K. With the Fermi level less than 1.44 eV above the valence-band top its energy is below zero, so it would form until it had pushed the Fermi level back.", "An element's sites are numbered in the order in which the structure lists them. In such a compound of Pb and Ti, HSE06's gap may be too wide as well as too narrow, and the levels' depths err with it. The edges' error also passes into the formation energies of charged states, and of those with a shallow or localised carrier.", "The remaining notes are on the crystal's structure and ground state.", "Another structure of this formula, one from the Materials Project in space group P4mm, lies 10 meV per atom below the crystal."]}, "run_times": {"this_property": ["Our DFT code, r²SCAN single point (10 atoms, 4×4×4 k-mesh): 6 s on 4 vCPUs (AMD EPYC).", "Our DFT code, HSE06 single point with band energies (10 atoms, 50 k-points, bands at 3 k-points): 34 s on 16 vCPUs (AMD EPYC).", "Our DFT code, r²SCAN single point with band energies (10 atoms, 5×5×5 k-mesh, bands at 4 k-points): 7 s on 4 vCPUs (AMD EPYC).", "Our DFT code, r²SCAN DFPT Γ-point phonons, permittivity and Born charges with their ground state (10 atoms, 4×4×4 k-mesh, 4×4×4 k-mesh for the density and further k-points of its own for the field's response): 17 s on 16 vCPUs (AMD EPYC).", "Our DFT code, r²SCAN DFPT Γ-point phonons with their ground state (10 atoms, 320 k-points): 36 s on 16 vCPUs (AMD EPYC).", "pydefect, finite-size charge corrections, 16 runs: 2 to 3 s each on 4 vCPUs (AMD EPYC), summing to 40 s.", "Its runs, timed or not, include those on the perfect crystal, and any on an element, but not those behind its hull of competing phases."]}}